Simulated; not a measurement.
{"series": "Ir in the voids of amorphous alloys that are about half Co", "what_changes": "the other metal", "about": "These values are gathered from the members' own records, and the series may have further members that aren't given here. A pair of members is compared in the methods that have both. The methods disagree on it if two put it in opposite orders, each by more than any stated margin, and it's otherwise too close to tell if one is within that margin. Signs are counted likewise. A percentage is null where the mean size is within the margin. Agreement between methods doesn't show that they're right.", "quantities": [{"quantity": "the mean solution energy of an extra atom that was put into a void, against its element, in eV", "methods_and_checks": ["Plane-wave PAW DFT, on paths that a learned potential proposed, in cells of 100 to 120 atoms that learned potentials quenched. The other methods are single points on them, and PBEsol's and RPBE's are scaled to their own volumes. This missed its check. In 16 scored cases in glasses of metals alone, the main method's mean barrier was on average 48% from the measured activation energy of diffusion (Hahn et al., 1987; Dörner and Mehrer, 1991; Sharma et al., 1994; Faupel et al., 2003; Rigoni et al., 2024), and too low in all, where our mark was 20%. So these single hops' barriers and rates shouldn't be taken for those of long-range diffusion. Changes between guests in one glass were off by a mean of 0.18 eV, or 65% of their measured size, and 8 of the 8 over 0.3 eV had the right sign. Ag's mean barrier in CuZr was 32% over a doubtful measurement that we had set aside beforehand. No solution energy was checked. Sites differ, so in nitrides and carbides a case's mean solution energy has a standard error of about 0.24 eV (34% of its typical size), and its mean barrier one of 0.23 eV (18%). In other hosts those are 0.16 eV (26%) and 0.18 eV (16%)."]}, {"quantity": "the mean barrier of the lowest single hop that was found from where it came to rest, in eV", "methods_and_checks": ["Plane-wave PAW DFT, on paths that a learned potential proposed, in cells of 100 to 120 atoms that learned potentials quenched. The other methods are single points on them, and PBEsol's and RPBE's are scaled to their own volumes. This missed its check. In 16 scored cases in glasses of metals alone, the main method's mean barrier was on average 48% from the measured activation energy of diffusion (Hahn et al., 1987; Dörner and Mehrer, 1991; Sharma et al., 1994; Faupel et al., 2003; Rigoni et al., 2024), and too low in all, where our mark was 20%. So these single hops' barriers and rates shouldn't be taken for those of long-range diffusion. Changes between guests in one glass were off by a mean of 0.18 eV, or 65% of their measured size, and 8 of the 8 over 0.3 eV had the right sign. Ag's mean barrier in CuZr was 32% over a doubtful measurement that we had set aside beforehand. No solution energy was checked. Sites differ, so in nitrides and carbides a case's mean solution energy has a standard error of about 0.24 eV (34% of its typical size), and its mean barrier one of 0.23 eV (18%). In other hosts those are 0.16 eV (26%) and 0.18 eV (16%)."]}, {"quantity": "the mean energy at that hop's top, against the guest's element, in eV", "methods_and_checks": ["Plane-wave PAW DFT, on paths that a learned potential proposed, in cells of 100 to 120 atoms that learned potentials quenched. The other methods are single points on them, and PBEsol's and RPBE's are scaled to their own volumes. This missed its check. In 16 scored cases in glasses of metals alone, the main method's mean barrier was on average 48% from the measured activation energy of diffusion (Hahn et al., 1987; Dörner and Mehrer, 1991; Sharma et al., 1994; Faupel et al., 2003; Rigoni et al., 2024), and too low in all, where our mark was 20%. So these single hops' barriers and rates shouldn't be taken for those of long-range diffusion. Changes between guests in one glass were off by a mean of 0.18 eV, or 65% of their measured size, and 8 of the 8 over 0.3 eV had the right sign. Ag's mean barrier in CuZr was 32% over a doubtful measurement that we had set aside beforehand. No solution energy was checked. Sites differ, so in nitrides and carbides a case's mean solution energy has a standard error of about 0.24 eV (34% of its typical size), and its mean barrier one of 0.23 eV (18%). In other hosts those are 0.16 eV (26%) and 0.18 eV (16%)."]}]}